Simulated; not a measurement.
{"formula": "Y3Cu3Sb4", "space_group": "I-43d", "property": "point defect", "of": {"defect": "Zr on Y's site"}, "method": {"name": "HSE06 supercell at one k-point, with the atoms held where r²SCAN left them after a search in PBEsol, and corrected for its size", "program": "VASP 6.6.1, with our DFT code for the band gap and the permittivities, and pydefect 0.10.1 for the correction"}, "notes": ["Only the nearest neighbours are listed, so longer bonds may be left out.", "A shallow level's depth isn't the hybrid's own, since the model takes its mass and permittivity from the study in r²SCAN."], "caution": "Some of these results are doubtful; see the notes after them.", "structure": {"cell": {"a": 9.569}, "sites": [["Y", "12a", 0.375, 0, 0.25], ["Cu", "12b", 0.875, 0, 0.25], ["Sb", "16c", 0.0782, 0.0782, 0.0782]], "relaxed_in": "r²SCAN", "starting_structure": "a calculated one from the Materials Project"}, "values": {"host_band_gap_eV": 0.63, "stable_charges": [1, 0], "transition_levels": [{"charges": "+1/0", "above_valence_band_eV": 0.63, "below_conduction_band_eV": 0.0, "kind": "shallow donor"}]}, "ground_state": {"method": "r²SCAN", "program": "our DFT code", "energy_above_hull_meV_per_atom": 8, "magnetic_order": "none"}, "notes_on_the_results": {"notes": ["Charges from +1 to −1 were calculated, in a supercell of 60 atoms whose images lie 9.6 Å apart. There, at one mean-value k-point, away from Γ, VASP relaxed ten defect structures with PBEsol, and then, with r²SCAN, the best at each charge that the defect held. A relaxation stops, often at its first step in the second functional, once it is predicted to gain under 4 meV more in the first or 8 meV in the second, and that gain is counted. One that runs out of steps may have up to 50 meV left. The size correction (after Kumagai and Oba) uses a static permittivity of 28, from our DFT code's perturbation theory with r²SCAN. That functional gives this crystal a direct gap of only 0.48 eV, so the permittivity is a rough one, from a coarse k-mesh that avoids the points of high symmetry.", "VASP then ran HSE06 on two of the defect's structures and on the perfect cell, with the atoms held. Those are the states that were stable in r²SCAN or might become so, with any other spin that lay lowest in PBEsol but that neither of the two could hold, and the hybrid hasn't tested any other charge. The valence-band top is the perfect cell's highest level, moved by r²SCAN's step from its k-point to the true top, and the gap of 0.6 eV is HSE06's by our DFT code. These values leave out spin–orbit coupling, which narrows the ground state's gap by 0.09 eV.", "As the Fermi level rises through the gap, the defect's charge goes from +1 to 0. (+1/0) is shallow: no deeper state of its electron was found, and a hydrogen-like model with a calculated band mass of 0.29 free-electron masses binds it by under 0.01 eV. No negative state was found to be stable in the gap.", "Counting from the valence-band top, the study from r²SCAN's energies, in the same gap, has (+1/0) shallow, under 0.01 eV from the conduction-band bottom by a hydrogen-like model.", "At a charge of +1, it has 4 Cu at 2.85 to 2.88 Å and 8 Sb at 3.23 to 3.34 Å, where Y had 4 Cu at 2.93 Å and 8 Sb at 3.26 to 3.37 Å.", "Where Zr has a partly filled d or f shell, its levels are less sure, since its structures and spins come from semilocal functionals, and a hybrid too can misplace such a shell. At a charge of −1 the extra electrons spread widely from each of the search's usual starting structures that settled in PBEsol, whose conduction band lies too low. So four distorted starting structures were relaxed again at a k-point where that band lies 0.39 eV higher. None gave a settled structure with those electrons localised in the gap. A DX centre isn't ruled out.", "The remaining notes are on the crystal's structure and ground state.", "In r²SCAN, a gap as narrow as this crystal's is often half the real one, or less."], "on_the_method": {"known_error": "Twenty donors' levels were 0.13 eV from measured ones on average, but the eight deeper than 0.1 eV were 0.3 off and the worst 1.2."}}, "run_times": {"this_property": ["Our DFT code, r²SCAN single point (20 atoms, 3×3×3 k-mesh): 8 s on 4 vCPUs (Intel Xeon 6975P-C).", "Our DFT code, HSE06 single point with band energies (20 atoms, 32 k-points, bands at 1 k-point): 2.5 min on 16 vCPUs (AMD EPYC).", "Our DFT code, r²SCAN single point with band energies (20 atoms, 4×4×4 k-mesh, bands at 4 k-points): 22 s on 4 vCPUs (AMD EPYC).", "Our DFT code, r²SCAN DFPT permittivity and Born charges with their ground state (20 atoms, 3×3×3 k-mesh): 4.9 min on 16 vCPUs (AMD EPYC).", "Our DFT code, r²SCAN DFPT Γ-point phonons with their ground state (20 atoms, 3×3×3 k-mesh): 21 min on 16 vCPUs (AMD EPYC).", "pydefect, finite-size charge corrections, 10 runs: 2 to 3 s each on 4 vCPUs, summing to 21 s.", "Its runs, timed or not, include those on the perfect crystal, and the semilocal search for the defect's structures."]}}